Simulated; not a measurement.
{"formula": "K2NiWO2(PO4)2", "space_group": "P4_12_12", "property": "band gap", "method": {"name": "HSE06, without phonons or spin–orbit coupling, but for the values that name the coupling", "program": "dft", "known_error": "In our tests on 44 magnetic insulators of 3d metals, HSE06 missed the measured gap, mostly an edge of absorption, by 0.7 eV on average, and was usually too wide."}, "notes": ["The least direct gap is taken within one spin.", "HSE06's band edges were sought on its k-mesh, at points where the ground state's bands lie at or near their edges, and where its own levels pointed to a narrower gap. So a place that symmetry doesn't fix is usually taken from those bands, and is only rough.", "Excitations within a partly filled d shell can absorb light far below this gap.", "That is with the moments along c, and is only an estimate, since a magnet's band edges may be other states in the two methods.", "Coordinates of k are in the reciprocal axes of the conventional cell.", "The remaining notes are on the crystal's structure and ground state.", "r²SCAN+U can choose the wrong magnetic order, or give one to a crystal that really has none."], "caution": "The crystal's structure or ground state is in some doubt; see the notes after the results.", "structure": {"cell": {"a": 9.177, "c": 10.706}, "sites": [["K", "8b", -0.0016, 0.2854, 0.2123], ["Ni", "4a", 0.8632, 0.8632, 0], ["W", "4a", 0.3906, 0.3906, 0], ["P", "8b", 0.1699, 0.6782, 0.0027], ["O", "8b", 0.0082, 0.0442, 0.6319], ["O", "8b", 0.0067, 0.6834, 0.9834], ["O", "8b", 0.0161, 0.2811, 0.778], ["O", "8b", 0.2189, 0.7623, 0.1212], ["O", "8b", 0.2393, 0.2466, 0.6413]], "relaxed_in": "r²SCAN+U (U = 2.4 eV on Ni and 3 eV on W)", "starting_structure": "a measured one from the Crystallography Open Database"}, "values": {"band_gap_eV": 4.37, "gap_type": "indirect", "valence_top_at": "X", "conduction_bottom_at": "Γ", "least_direct_gap_eV": 4.41, "least_direct_gap_at": "near k = (0.17, 0.17, 0)", "band_gap_with_spin_orbit_eV": 4.28, "sizes_of_the_largest_moments_within_atomic_spheres_μB": {"Ni": 1.74}}, "ground_state": {"method": "r²SCAN+U", "program": "dft", "energy_above_hull_meV_per_atom": 0, "band_gap_eV": 3.48, "band_gap_with_spin_orbit_eV": 3.4, "magnetic_order": "ferromagnetic", "kind_of_order_is_decided_in_this_method": false}, "notes_on_the_results": {"notes": ["Both edges belong to the minority spin.", "The gap with spin–orbit coupling is HSE06's, less the 0.09 eV that the coupling takes from the gap in r²SCAN+U on this structure.", "The remaining notes are on the crystal's structure and ground state.", "The magnetic order is undecided, since the lowest states are too close to rank with confidence."]}, "run_times": {"this_property": ["HSE06 single point with band energies (64 atoms, 8 k-points, bands at 4 k-points, spin-polarised): 2.6 min on 32 vCPUs (AMD EPYC)."]}}